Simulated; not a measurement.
{"step": "SiF2CH3* → CH3* + SiF2*", "face": "Pt(111)", "about": "Part of a network of reactions for the thermal atomic layer deposition of Pt on itself. The slab was cut from the crystal at rev-vdW-DF2's lattice (a = 3.954 Å), and is 6.8 Å thick, with its lowest 50% of atoms held. In rev-vdW-DF2's tests of this slab with Cl, CO and an adatom, a finer k-mesh than the energies' moved an energy of adsorption by up to 0.02 eV (1.5%), a wider cell (where the site was the same) by 0.03 eV (1.7%), and more held layers by 0.04 eV (2.7%), where the percentages are of those energies' mean size.", "method": "Plane-wave PAW DFT in our DFT code. rev-vdW-DF2 made the structures and vibrations, from starts that learned potentials proposed, and r²SCAN+rVV10, optB88-vdW and RPBE are single points on those structures. optB88-vdW is close kin to rev-vdW-DF2, so their agreement shows little, and RPBE has no dispersion, so it binds large fragments too weakly. A star marks what is adsorbed. Each fragment is alone in its cell on a clean face, where a film that grows is crowded and rough. Energies are electronic, with no zero-point energy unless they say so. The slab is Pt76, with its lowest 38 atoms held, in a cell of 1.29 nm² by 25 Å, with a dipole correction. Its k-mesh is 2×2 shifted for structures and 3×3 shifted for energies, which are extrapolated from a Gaussian smearing of 0.2 eV. Each energy had a search for lower electronic states. rev-vdW-DF2's also tested for a magnet, and the other methods have spin only where it found one. Wavenumbers are with the slab held still, so by the reduced mass the stretch of a bond to one of its atoms is too low, by up to about half where that atom is much the lighter. Reactants and products are each at their lowest found, and apart, from runs that aren't among those timed here. Atoms count as bonded within 1.22 times the sum of their covalent radii plus 0.1 Å, and hollows of different stacking aren't told apart.", "search": "The learned potential PET-MAD began 18 scans and 40 guesses with the bonds half made, and refined the lowest, which it also tried at 24 other places. Another learned potential climbed from 32 copies of the lowest tops. DFT tried 1 of the lowest paths, and a lower one may exist. Moves between sites and conformers are taken to be faster than the step. One calculator jumped between all these structures, which is the likely cause of any warning on its trajectory's energy.", "known_errors": ["Against 15 barriers of small molecules on Ru, Rh, Ir and NiAl, derived from measurements (three are those of functionals that match molecular beams, one of them RPBE), the mean absolute error was 0.41 eV (46% of the mean size) in rev-vdW-DF2, 0.50 (55%) in r²SCAN+rVV10, 0.35 (39%) in optB88-vdW and 0.16 (18%) in RPBE. On average rev-vdW-DF2 put the 7 from the gas 0.56 eV (77%) too low, the 5 splittings on the surface 0.29 eV (31%) too low and the 3 recombinations 0.28 eV (22%) too high. In rev-vdW-DF2, 29 differences between them of over 0.2 eV (0.87 on average) were 58% off, and 86% had the right sign. So rev-vdW-DF2 missed our pass mark (0.2 eV and 25%, with differences under 50% off and 85% right in sign). RPBE met it. Trends between faces are barely tested. No measured case had a halogen, a precursor or a large ligand, or was on Mo or a silicide.", "A random 162 steps were searched again on PET-MAD alone, about three times as hard and from another seed. In rev-vdW-DF2 its top was over 0.1 eV lower (about 14% of a typical barrier) in 24, and that much higher in 11. Only 10 of the lower ones were converged saddles that lead to the products, and those were at most 0.5 eV lower.", "As a test of the program alone, VASP made r²SCAN+rVV10 single points on the same structures for 1099 steps of smaller fragments without spin. Its barriers differed from our DFT code's by a mean 0.004 eV (0.6% of their mean size), and by at most 0.03."], "outcome": "The top is a saddle that was converged on DFT's forces, with a negative curvature along its mode. DFT relaxations from its two sides gave the structures before and after it. Those could stop at 0.05 eV/Å, so either may be a shelf and no true minimum.", "top_above_the_reactants_eV": {"rev-vdW-DF2": 0.51, "r²SCAN+rVV10": 0.44, "optB88-vdW": 0.62, "RPBE": 0.71, "range": "0.27 eV, 47% of their mean size (0.18 eV without RPBE)"}, "reaction_energy_eV": {"rev-vdW-DF2": -0.4, "r²SCAN+rVV10": -0.51, "optB88-vdW": -0.32, "RPBE": -0.24, "range": "0.27 eV, 73% of their mean size (0.19 eV without RPBE)", "signs": "agree"}, "rates": {"about": "By transition-state theory, at kT/h over the highest in free energy of the top and the two sides, with no tunnelling, diffusion or count of equivalent paths. Where two fragments meet, a constant is per site, and is to be multiplied by both coverages. The adsorbate's atoms vibrate harmonically on a rigid slab, with imaginary modes and those under 50 cm⁻¹ raised to that, which understates the entropy of what is loosely bound.", "°C": [200, 300, 400], "forward": {"rev-vdW-DF2_zero_point_change_to_the_top_eV": -0.04, "rev-vdW-DF2_prefactor_over_the_top_at_300_°C_per_s": "2.1e+12", "log10_rate_constant_per_s": {"rev-vdW-DF2": [7.3, 8.2, 8.8], "r²SCAN+rVV10": [8.1, 8.9, 9.4], "optB88-vdW": [6.1, 7.2, 8.0], "RPBE": [5.1, 6.4, 7.3], "range": [3.0, 2.5, 2.1], "range_without_RPBE": [2.0, 1.7, 1.4]}}, "backward": {"rev-vdW-DF2_zero_point_change_to_the_top_eV": -0.02, "rev-vdW-DF2_prefactor_over_the_top_at_300_°C_per_s": "1.3e+12", "log10_rate_constant_per_s": {"rev-vdW-DF2": [2.6, 4.3, 5.5], "r²SCAN+rVV10": [2.3, 4.0, 5.2], "optB88-vdW": [2.3, 4.0, 5.2], "RPBE": [2.2, 4.0, 5.2], "range": [0.4, 0.3, 0.3], "range_without_RPBE": [0.3, 0.3, 0.3]}}}, "in_rev-vdW-DF2": {"apart": {"SiF2CH3*": "Si to 1 Pt", "CH3*": "C to 1 Pt", "SiF2*": "Si to 2 Pt"}, "along_the_path": {"before": {"eV_against_the_top_on_the_structures_mesh": -0.51, "parting_C1–Si5_Å": 1.86, "bonded": "Si to 1 Pt"}, "top": {"eV_against_the_top_on_the_structures_mesh": 0.0, "parting_C1–Si5_Å": 2.02, "bonded": "C to 1 Pt; Si to 2 Pt"}, "after": {"eV_against_the_top_on_the_structures_mesh": -0.34, "parting_C1–Si5_Å": 2.75, "bonded": "C to 1 Pt; Si to 2 Pt"}}, "at_the_top": {"bonds_to_the_slab_Å": {"C1–Pt(s)": [2.38], "Si5–Pt(s)": [2.32, 2.49]}, "own_bonds_Å": {"C1–H2": 1.1, "C1–H3": 1.11, "C1–H4": 1.1, "C1–Si5": 2.02, "Si5–F6": 1.61, "Si5–F7": 1.61}, "bader_charge_e": 0.62, "bader_charges_e": {"C1": -0.62, "H2": 0.09, "H3": 0.09, "H4": 0.07, "Si5": 2.69, "F6": -0.85, "F7": -0.85}, "work_function_eV": {"clean": 5.95, "with_it": 5.82}, "d_band_centre_of_the_bonded_atoms_when_clean_eV": -2.18, "largest_move_of_a_slab_atom_Å": 0.2, "wavenumbers_cm-1": "108i 32 60 101 146 162 192 260 305 363 442 656 749 798 851 1181 1356 1367 2861 2954 3062", "structure_Å": "C1 0.00 0.00 2.56; H2 0.81 -0.02 3.31; H3 0.07 1.02 2.13; H4 -1.00 -0.10 3.00; Si5 0.37 -1.93 2.07; F6 -0.77 -2.58 3.00; F7 1.73 -2.16 2.90; Pt(s) 0.15 -0.30 0.20; Pt(s) 0.47 -3.13 0.09"}}, "run_times": ["a search for a fragment's poses with the learned potential PET-MAD (83 atoms): 527 s on 16 vCPUs (Intel Xeon).", "a search for a step's saddles with the learned potential PET-MAD (83 atoms): 993 s on 16 vCPUs (AMD EPYC).", "rev-vdW-DF2 search for a saddle and its ends in our DFT code, with the learned potential PET-MAD choosing the steps (83 atoms): 662 s on 16 vCPUs (Intel Xeon).", "rev-vdW-DF2 relaxation of a slab in our DFT code (76 atoms): 85 s on 16 vCPUs (Intel Xeon).", "rev-vdW-DF2 single point on a slab in our DFT code, with a search for lower electronic states, 3 runs (76 to 83 atoms): 26 to 698 s each on 16 vCPUs (AMD EPYC, Intel Xeon).", "r²SCAN+rVV10 single point on a slab in our DFT code, with a search for lower electronic states, 2 runs (76 to 83 atoms): 201 to 355 s each on 16 vCPUs (AMD EPYC, Intel Xeon).", "optB88-vdW single point on a slab in our DFT code, with a search for lower electronic states, 2 runs (76 to 83 atoms): 106 to 135 s each on 16 vCPUs (AMD EPYC).", "RPBE single point on a slab in our DFT code, with a search for lower electronic states, 2 runs (76 to 83 atoms): 84 to 88 s each on 16 vCPUs (AMD EPYC, Intel Xeon).", "searches for saddles and their ends with a learned potential, and not DFT (83 atoms): 21 s on one shared H100.", "rev-vdW-DF2 force constants of an adsorbate by finite differences in our DFT code, 2 runs (83 atoms): 540 to 588 s each on 16 vCPUs (AMD EPYC)."]}